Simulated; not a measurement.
{"formula": "CaWN3", "space_group": "C2/m", "property": "electric field gradients and quadrupole couplings", "method": {"name": "r²SCAN", "program": "dft", "known_error": "In our tests on 74 crystals, 83 quadrupole couplings of various elements lay typically 10% from the measured ones, and within 25% four times in five, though small ones can be far off."}, "notes": ["The gradients are for atoms at rest. Vzz is the tensor's principal value of largest size. A coupling is the size of eQVzz/h, for the isotope's tabulated quadrupole moment Q (Stone, IAEA, INDC(NDS)-0833, 2021). A site's number counts its element's sites in the structure's order.", "Spin–orbit coupling is left out, which can move the gradients at and beside W. In our tests it moved some heavy elements' by next to nothing, and Bi's in Bi₂Se₃ by over half.", "We haven't compared a gradient at W with measurement, so the known error doesn't cover it."], "caution": "Some of these results are doubtful; see the notes after them.", "values": {"sites": {"Ca": {"Vzz_1e21_V_per_m2": 3.78, "asymmetry": 0.58, "isotope": "43Ca", "quadrupole_coupling_size_MHz": 3.73, "highest_NQR_line_MHz": 0.77}, "W": {"Vzz_1e21_V_per_m2": 14.6, "asymmetry": 0.65}, "N1": {"Vzz_1e21_V_per_m2": 0.83, "asymmetry": 0.4, "Vzz_axis": "along b", "isotope": "14N", "quadrupole_coupling_size_MHz": 0.408, "highest_NQR_line_MHz": 0.347}, "N2": {"Vzz_1e21_V_per_m2": -2.54, "asymmetry": 0.06, "Vzz_axis": "at 21° to its shortest bond (to W)", "isotope": "14N", "quadrupole_coupling_size_MHz": 1.25, "highest_NQR_line_MHz": 0.958}, "N3": {"Vzz_1e21_V_per_m2": 6.07, "asymmetry": 0.88, "Vzz_axis": "towards a neighbouring N", "isotope": "14N", "quadrupole_coupling_size_MHz": 3.0, "highest_NQR_line_MHz": 2.91}}}, "structure": {"cell": {"a": 14.426, "b": 3.618, "c": 5.778, "beta": 106.27}, "sites": [["Ca", "4i", 0.0897, 0, 0.291], ["W", "4i", 0.343, 0, 0.1253], ["N", "4i", 0.1918, 0, 0.0214], ["N", "4i", 0.3703, 0, 0.4443], ["N", "4i", 0.4656, 0, 0.0564]], "relaxed_in": "r²SCAN", "starting_structure": "a calculated one from the Materials Project"}, "ground_state": {"method": "r²SCAN", "program": "dft", "energy_above_hull_meV_per_atom": 103, "magnetic_order": "none"}, "notes_on_the_results": {"notes": ["By Löwdin's projections, N1's p orbital along the axis of Vzz holds 1.38 electrons, and the two across it 1.46 each on average; N2's p orbital along the axis of Vzz holds 1.38 electrons, and the two across it 1.37 each on average; N3's p orbital along the axis of Vzz holds 1.14 electrons, and the two across it 1.46 each on average. These counts move charge from anions to cations, so they compare only between sites with like neighbours, and to about 0.03 electron. In our tests such counts followed large changes of a gradient, but not always those of about 10%.", "Where the asymmetry is near 1, Vzz's sign and axis say little.", "The remaining notes are on the crystal's structure and ground state.", "Another structure of this formula, one built by analogy with a form of SrWN₃, in space group P1, lies 15 meV per atom below the crystal.", "At its size, the gap in r²SCAN is typically 20 to 40% too narrow, by our tests, and can be under half the real one."]}, "run_times": {"this_property": ["r²SCAN single point with electric field gradients (10 atoms, 280 k-points): 13 s on 4 vCPUs (AMD EPYC).", "r²SCAN single point (10 atoms, 280 k-points): 16 s on 4 vCPUs (AMD EPYC).", "Together these used 1.9 vCPU-minutes."]}}